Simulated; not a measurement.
{"property": "cleavage", "host": "ZrN", "host_structure": "rock-salt", "plane": "(1 1 1)", "series": ["The cleavage of rock-salt ZrN", "The cleavage of rock-salt crystals on (1 1 1)"], "definition": "The work of separation is the energy to part the crystal at a cut, per unit area, and so is the sum of the two new faces' energies. The rigid one moves the two sides apart with no atom relaxed, and the traction is its slope with the opening. The cut is the one with the lowest relaxed work that was found in the plane's own cell, and the lowest work also counts any wider cell that was searched. Griffith's toughness is the stress intensity at which a sharp mode-I crack on this plane releases the lowest work, by anisotropic elasticity in plane strain. It is given as a range over the directions of the crack's front. It leaves out lattice trapping and plastic flow, so a ductile metal's real toughness is far higher. The z axis is the plane's normal, so a slab's upper face is (1 1 1).", "method": "r²SCAN in VASP 6.6.1 (a patched build), on 12 atoms that are 15.9 Å thick, in a cell of 3.24 × 3.24 Å at 60°, with about 12.5 Å of vacuum once they're apart. The learned potential PET-MAD ranked 1 cut of the plane's own cell, and searched the lowest for other forms, in 58 relaxations from shakes and bursts of heat. It searched 1 doubled cell and the 2×2 one likewise, for reconstructions and stepped cuts, in 932 more. r²SCAN then relaxed the starts that are listed, and every value and structure here is DFT's. No atom was added or removed, and a reconstruction of a longer period would be missed. Forms in which N or O pairs as in a molecule were left out, where there was any other. Proposed forms in which a layer peels off were left out, since in a metastable crystal they begin another phase. So were clean faces on which the search's heat or hard shakes had put an atom on another element's site, or sunk one metal below another, which takes diffusion. The slab's middle, with 4 of its atoms, was held as in the crystal. The rest was relaxed on 75 k-points, and the energy is on 225 k-points, with Methfessel–Paxton smearing of 0.2 eV and, where its faces differ, a dipole correction. A relaxation had that only if the slab has a gap and its two vacuum levels differ by over 1 eV. The closed cell has the same points in the plane, and its cut was opened by lengthening its third vector, with fewer points along that as it opens, which can move the curve's tail by up to 3% of the work. All values are from plane waves to 600 eV and the PAW datasets Zr_sv_GW and N_GW_new. Stresses were corrected for the basis's Pulay stress. Moments, parallel on each face, were tried on any d elements among the atoms that lose bonds, and then also on any C or N that loses about three or more. A magnetic state is given if it's over 4 meV lower, so where moments are just setting in, a traction can be too high by a few per cent of the peak. PBEsol, RPBE and r²SCAN+rVV10 repeated the key energies, and the traction at r²SCAN's peak, as single points on its structures, strained to their own lattices, but for r²SCAN+rVV10, which is on r²SCAN's. The other functionals had the starting moments of r²SCAN's magnetic states, and tried no others. Bader's charges are from critic2. Neighbours are listed out to 2.80 Å, or to 1.22 times the nearest one's distance if that is more, and gaps are those on the k-mesh. There is no spin–orbit coupling, zero-point motion or temperature.", "known_errors": "The main method missed its check against published measurements, most of them taken from abstracts or at second hand: Griffith's toughness was off by 64% (1.3 MPa√m) at the median of 12 measured planes of metallic crystals, and too low in 9, as plastic flow adds to the real one, and the order was right in 60% of the pairs whose measurements differ by over 30%. The plane of lowest toughness was one that is seen to cleave most readily in 36 of 47 crystals. In a sample of planes, a finer k-mesh or a thicker slab moved the work by under 1%, but by 3% where a face reconstructs deeply. Single points in a second code, our DFT code, on the same structures gave most works within 2%, and all within about 4%. With dispersion a slab still attracts its images: twice the vacuum raised such functionals' works by up to 0.013 J/m², which is 3% of a layered crystal's. A harder search of the wider cells was then added wherever a wider form competes, except in metallic elements, but such a plane may have a still lower one. The traction is that of the cut of the lowest rigid work, and on the learned potential another cut's peak is over 10% lower in 4% of planes.", "doubts": ["Some of these results are doubtful; see the notes after them."], "rigid_work_of_separation_J_per_m2": {"r2SCAN": 9.43, "PBEsol": 9.72, "RPBE": 8.21, "r2SCAN+rVV10": 9.99}, "relaxed_work_of_separation_J_per_m2": {"r2SCAN": 5.67, "PBEsol": 6.5, "RPBE": 4.92, "r2SCAN+rVV10": 6.26}, "relaxed_work_of_separation_in_a_wider_cell_J_per_m2": {"r2SCAN": 5.16, "PBEsol": 5.56, "RPBE": 4.2, "r2SCAN+rVV10": 5.78}, "agreement_on_the_lowest_work": "The methods span 1.58 J/m², or 31% of their mean size.", "peak_traction_GPa": {"r2SCAN": 54.7, "PBEsol": 56.6, "RPBE": 48.4, "r2SCAN+rVV10": 56.2}, "agreement_on_the_traction": "The methods span 8.2 GPa, or 15% of their mean size.", "opening_at_the_peak_r2SCAN_ang": 0.75, "Griffith_toughness_r2SCAN_MPa_sqrt_m": [1.44, 1.44], "stiffness_along_the_normal_r2SCAN_GPa": 431, "cut": {"bonds_broken_in_the_cell": "3 Zr–N of 2.29 Å", "outermost_atoms": "1 N on the upper face and 1 Zr on the lower", "gap_between_its_atomic_planes_ang": 1.32, "bonds_broken_per_nm2": 32.9, "rigid_work_per_broken_bond_r2SCAN_eV": 1.79}, "perfect_crystal_r2SCAN": {"space_group": "Fm-3m (225)", "conventional_cell_to_which_the_indices_refer": {"a_ang": 4.586}, "atoms": [{"element": "Zr", "neighbours_ang": "6 N at 2.293", "bader_charge_e": 1.97}, {"element": "N", "neighbours_ang": "6 Zr at 2.293", "bader_charge_e": -1.97}]}, "rigid_opening_r2SCAN": {"columns": ["opening_ang", "energy_J_per_m2", "traction_GPa", "largest_moment_muB"], "rows": ["0 | 0.0 | 0.12 | –", "0.15 | 0.181 | 22.8 | –", "0.3 | 0.65 | 38.5 | –", "0.45 | 1.307 | 48.2 | –", "0.6 | 2.071 | 53.2 | –", "0.75 | 2.881 | 54.7 | –", "0.8 | 3.154 | 54.5 | –", "1.05 | 4.474 | 50.6 | –", "1.4 | 6.068 | 40.0 | –", "1.9 | 7.632 | 21.8 | 0.25", "2.6 | 8.554 | 8.12 | 0.38", "3.6 | 9.018 | 2.49 | 0.35", "apart | 9.428 | – | 0.36"]}, "starts_on_the_coarser_mesh_r2SCAN": [{"start": "the rigid cut", "work_J_per_m2": 5.78}, {"start": "a trial of moments", "work_J_per_m2": 5.67, "ended": "as the one given"}, {"start": "a trial of moments that has some on C or N", "work_J_per_m2": 5.67}, {"start": "a shake of the best", "work_J_per_m2": 5.67}, {"start": "the potential's lowest", "cells": 4, "cut": "another, which is stepped", "work_J_per_m2": 5.17}, {"start": "the potential's lowest", "cells": 2, "cut": "another, which is stepped", "work_J_per_m2": 5.25}, {"start": "a trial of moments", "cells": 4, "cut": "another, which is stepped", "work_J_per_m2": 5.16, "ended": "as the one given"}, {"start": "a trial of moments that has some on C or N", "cells": 4, "cut": "another, which is stepped", "work_J_per_m2": 5.16}], "relaxed_slab_r2SCAN": {"work_function_eV": {"upper_face": 6.1, "lower_face": 4.26}, "moment_muB_per_cell": 0.72, "outermost_atoms_of_the_upper_face": [{"element": "N", "depth_ang": 0.0, "moved_outwards_ang": -0.32, "moved_sideways_ang": 0.0, "neighbours_ang": "3 Zr at 2.021", "bader_charge_e": -1.58, "moment_muB": 0.0}, {"element": "Zr", "depth_ang": 0.76, "moved_outwards_ang": 0.24, "moved_sideways_ang": 0.0, "neighbours_ang": "3 N at 2.021, 3 N at 2.514", "bader_charge_e": 2.27, "moment_muB": 0.0}, {"element": "N", "depth_ang": 2.44, "moved_outwards_ang": -0.11, "moved_sideways_ang": 0.0, "neighbours_ang": "3 Zr at 2.227, 3 Zr at 2.514", "bader_charge_e": -1.85, "moment_muB": 0.0}], "outermost_atoms_of_the_lower_face": [{"element": "Zr", "depth_ang": 0.0, "moved_outwards_ang": -0.04, "moved_sideways_ang": 0.0, "neighbours_ang": "3 N at 2.268", "bader_charge_e": 0.99, "moment_muB": 0.26}, {"element": "N", "depth_ang": 1.28, "moved_outwards_ang": 0.0, "moved_sideways_ang": 0.0, "neighbours_ang": "6 Zr at 2.269", "bader_charge_e": -1.99, "moment_muB": 0.01}], "structure": {"cell_ang": [[3.243, 0.0, 0.0], [1.621, 2.808, 0.0], [0.0, 0.0, 27.1]], "atoms_ang": ["Zr 1.621 0.936 6.288", "N 0.000 0.000 7.567", "Zr 3.243 1.872 8.851", "N 1.621 0.936 10.200", "Zr 4.864 2.808 11.546", "N 3.243 1.872 12.869", "Zr 6.486 3.744 14.193", "N 4.864 2.808 15.517", "Zr 8.107 4.681 16.846", "N 6.486 3.744 18.052", "Zr 9.728 5.617 19.729", "N 8.107 4.681 20.489"]}}, "slab_in_the_wider_cell_r2SCAN": {"cell": "6.49 × 6.49 Å at 60°", "sort": "a stepped cut, which shares the atoms otherwise between the sides", "work_function_eV": {"upper_face": 4.29, "lower_face": 3.02}, "moment_muB_per_cell": 0.06, "outermost_atoms_of_the_upper_face": [{"element": "N", "depth_ang": 0.0, "neighbours_ang": "3 Zr at 2.075", "bader_charge_e": -1.64, "moment_muB": 0.0}, {"element": "Zr", "depth_ang": 1.08, "neighbours_ang": "1 N at 2.075, 2 N at 2.165, 1 N at 2.338", "bader_charge_e": 1.73, "moment_muB": 0.0}, {"element": "N", "depth_ang": 2.31, "neighbours_ang": "2 Zr at 2.165, 2 Zr at 2.293, 1 Zr at 2.313", "bader_charge_e": -1.81, "moment_muB": 0.0}, {"element": "N", "depth_ang": 2.34, "neighbours_ang": "3 Zr at 2.255, 3 Zr at 2.338", "bader_charge_e": -2.12, "moment_muB": 0.0}], "outermost_atoms_of_the_lower_face": [{"element": "Zr", "depth_ang": 0.0, "neighbours_ang": "3 N at 2.030", "bader_charge_e": 1.75, "moment_muB": 0.13}, {"element": "N", "depth_ang": 1.08, "neighbours_ang": "1 Zr at 2.030, 2 Zr at 2.234, 1 Zr at 2.279", "bader_charge_e": -1.74, "moment_muB": -0.01}, {"element": "Zr", "depth_ang": 2.12, "neighbours_ang": "3 N at 2.279, 3 N at 2.348", "bader_charge_e": 2.18, "moment_muB": 0.0}, {"element": "Zr", "depth_ang": 2.4, "neighbours_ang": "2 N at 2.234, 3 N at 2.262", "bader_charge_e": 1.73, "moment_muB": -0.03}], "structure": {"cell_ang": [[6.486, 0.0, 0.0], [3.243, 5.617, 0.0], [0.0, 0.0, 29.7]], "atoms_ang": ["Zr 1.621 0.936 6.565", "Zr 4.864 4.680 8.969", "Zr 6.486 1.872 8.969", "Zr 8.107 4.680 8.689", "N 0.133 0.077 7.645", "N 1.621 2.654 7.645", "N 3.109 0.077 7.645", "N 6.541 3.776 10.187", "Zr 3.243 1.872 8.969", "Zr 6.505 5.605 11.530", "Zr 8.107 2.830 11.530", "Zr 9.709 5.605 11.530", "N 1.621 0.936 10.244", "N 3.187 3.776 10.187", "N 4.864 0.872 10.187", "N 8.107 4.680 12.869", "Zr 4.864 2.808 11.517", "Zr 8.107 6.553 14.193", "Zr 9.728 3.744 14.193", "Zr 11.350 6.553 14.193", "N 3.243 1.872 12.869", "N 4.864 4.680 12.869", "N 6.486 1.872 12.869", "N 9.728 5.616 15.517", "Zr 6.486 3.744 14.193", "Zr 9.728 7.489 16.841", "Zr 11.350 4.680 16.841", "Zr 12.971 7.489 16.841", "N 4.864 2.808 15.517", "N 6.486 5.616 15.517", "N 8.107 2.808 15.517", "N 11.350 6.553 18.161", "Zr 8.107 4.680 16.841", "Zr 11.350 8.417 19.546", "Zr 12.965 5.620 19.546", "Zr 14.593 8.425 19.373", "N 6.514 3.761 18.163", "N 8.107 6.520 18.163", "N 9.700 3.761 18.163", "N 13.032 7.524 20.823", "Zr 9.735 5.620 19.546", "Zr 13.059 9.310 22.046", "Zr 14.593 6.654 22.046", "Zr 16.126 9.310 22.046", "N 8.107 4.680 20.792", "N 9.668 7.524 20.823", "N 11.350 4.610 20.823", "N 14.593 8.425 23.128"]}}, "notes_on_the_results": {"doubts": ["r²SCAN gave the host's atoms at the faces moments of up to 0.36 μB, though the crystal isn't a magnet. It tends to overstate metals' magnetism.", "From either of two starts, a single point for PBEsol's value kept under half the moments of the state that it repeats, so it may be another magnetic state's."]}, "run_times": ["r²SCAN relaxation of the crystal, in VASP (2 atoms): 193 s on 16 vCPUs (AMD EPYC).", "a search of cuts and their faces on the learned potential PET-MAD (12 atoms): 127 s on 16 vCPUs (AMD EPYC).", "r²SCAN relaxation of a slab, in VASP, 3 runs (12 atoms): 516 to 605 s each on 16 vCPUs (AMD EPYC).", "r²SCAN relaxation of a slab, from a shake, in VASP (12 atoms): 2,631 s on 16 vCPUs (AMD EPYC).", "r²SCAN single point of the closed cell, in VASP (12 atoms): 189 s on 16 vCPUs (Intel Xeon).", "r²SCAN single point of a slab, in VASP, 3 runs (12 atoms): 664 to 1,179 s each on 16 vCPUs (AMD EPYC).", "r²SCAN single point of a partly opened cut, in VASP, 11 runs (12 atoms): 273 to 827 s each on 16 vCPUs (AMD EPYC, Intel Xeon).", "PBEsol relaxation of the crystal, in VASP (2 atoms): 30 s on 16 vCPUs (AMD EPYC).", "PBEsol single point of the closed cell, in VASP (12 atoms): 83 s on 16 vCPUs (AMD EPYC).", "PBEsol single point of a slab, in VASP, 4 runs (12 atoms): 296 to 337 s each on 16 vCPUs (AMD EPYC, Intel Xeon).", "PBEsol single point of a partly opened cut, in VASP (12 atoms): 147 s on 16 vCPUs (AMD EPYC).", "RPBE relaxation of the crystal, in VASP (2 atoms): 33 s on 16 vCPUs (AMD EPYC).", "RPBE single point of the closed cell, in VASP (12 atoms): 103 s on 16 vCPUs (AMD EPYC).", "RPBE single point of a slab, in VASP, 3 runs (12 atoms): 286 to 398 s each on 16 vCPUs (AMD EPYC, Intel Xeon).", "RPBE single point of a partly opened cut, in VASP (12 atoms): 117 s on 16 vCPUs (Intel Xeon).", "r²SCAN+rVV10 single point of the closed cell, in VASP (12 atoms): 210 s on 16 vCPUs (AMD EPYC).", "r²SCAN+rVV10 single point of a slab, in VASP, 2 runs (12 atoms): 964 to 1,917 s each on 16 vCPUs (AMD EPYC, Intel Xeon).", "r²SCAN+rVV10 single point of a partly opened cut, in VASP (12 atoms): 863 s on 16 vCPUs (Intel Xeon).", "a search of faces in a wider cell on the learned potential PET-MAD, 4 runs (24 to 48 atoms): 228 to 1,997 s each on 16 vCPUs (AMD EPYC, Intel Xeon).", "r²SCAN relaxation of a slab, in VASP, 6 runs (24 to 48 atoms): 712 to 6,062 s each on 32 vCPUs (AMD EPYC).", "r²SCAN single point of a slab, in VASP, 3 runs (48 atoms): 4,356 to 27,515 s each on 32 vCPUs (Intel Xeon).", "PBEsol single point of a slab, in VASP, 4 runs (48 atoms): 2,119 to 4,684 s each on 32 vCPUs (AMD EPYC, Intel Xeon).", "RPBE single point of a slab, in VASP, 2 runs (48 atoms): 3,168 to 3,650 s each on 32 vCPUs (AMD EPYC).", "r²SCAN+rVV10 single point of a slab, in VASP, 4 runs (48 atoms): 3,232 to 11,667 s each on 32 vCPUs (AMD EPYC, Intel Xeon).", "r²SCAN phonons and stiffness of the unstrained crystal, in VASP (32 atoms): 1,596 s on 32 vCPUs (AMD EPYC)."]}